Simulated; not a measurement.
{"formula": "Cs2Mn(SeO4)2·6H2O", "space_group": "P2_1/c", "property": "refractive index and optical absorption", "method": {"name": "r²SCAN+U by independent particles, moved to HSE06's gap, without excitons, local fields, phonons or spin–orbit coupling", "program": "dft", "known_error": "We have no test on magnets, and in our tests on 54 other crystals with direct gaps over 1.2 eV, it missed the refractive index measured below the gap by 3% on average."}, "notes": ["In a magnet one shift for all transitions is crude, and those within an ion's own shell, which colour many such crystals, are missing.", "The onsets share the error of HSE06's gap. We have no test on such salts of divalent manganese, and in our tests on ten ionic halides without moments, to which it gave 4 to 6 eV, HSE06 was 1.1 to 2.6 eV narrower than the measured band gap.", "The remaining notes are on the crystal's structure and ground state.", "In our tests on oxides of divalent Mn or Ni, the gap in r²SCAN with a U was mostly too narrow, by up to 1.8 eV.", "r²SCAN+U can choose the wrong magnetic order, or give one to a crystal that really has none."], "caution": "Some of these results are doubtful; see the notes after them.", "values": {"refractive_index_at_long_wavelengths": 1.56, "electronic_permittivity": 2.42, "refractive_index_at_589_nm": 1.57, "refractive_index_at_589_nm_by_polarisation": {"at 29° from a": 1.56, "along b": 1.57, "at 13° from c": 1.58}, "birefringence_at_long_wavelengths": 0.01, "birefringence_at_589_nm": 0.011, "abbe_number": 60, "onset_of_direct_absorption_at_1_per_μm_eV": 6.78, "onset_above_band_gap_eV": 2.44, "onset_of_direct_absorption_at_10_per_μm_eV": 7.27, "direct_absorption_at_589_nm_per_μm": 0, "efficiency_of_an_ideal_solar_cell_0.5_μm_thick_by_direct_absorption_percent": 0.0}, "measured": ["Measured: size of the birefringence 0.0088 (monoclinic Tutton's salt, single crystal, at 589 nm)."], "structure": {"cell": {"a": 6.507, "b": 13.134, "c": 9.559, "beta": 106.25}, "sites": [["Cs", "4e", 0.3516, 0.1478, 0.636], ["Mn", "2a", 0, 0, 0], ["H", "4e", 0.0145, 0.6839, 0.6548], ["H", "4e", 0.0755, 0.5983, 0.7742], ["H", "4e", 0.0961, 0.1297, 0.24], ["H", "4e", 0.3179, 0.0978, 0.2121], ["H", "4e", 0.3202, 0.64, 0.5213], ["H", "4e", 0.3415, 0.5627, 0.4031], ["Se", "4e", 0.2596, 0.643, 0.1001], ["O", "4e", 0.0073, 0.1114, 0.8272], ["O", "4e", 0.0402, 0.6843, 0.1371], ["O", "4e", 0.1659, 0.1121, 0.1648], ["O", "4e", 0.1997, 0.5709, 0.9538], ["O", "4e", 0.2986, 0.5678, 0.4934], ["O", "4e", 0.4051, 0.5747, 0.2377], ["O", "4e", 0.4053, 0.7408, 0.0773]], "relaxed_in": "r²SCAN+U (U = 1.7 eV on Mn)", "starting_structure": "a calculated one from the Materials Project"}, "ground_state": {"method": "r²SCAN+U", "program": "dft", "energy_above_hull_meV_per_atom": 0, "magnetic_order": "ferromagnetic", "kind_of_order_is_decided_in_this_method": false}, "notes_on_the_results": {"notes": ["Every transition is moved up by 1.17 eV, which makes the least direct gap 4.37 eV, as in HSE06. The band gap in HSE06 is 4.35 eV, and without phonons nothing is absorbed between the two.", "The transition across r²SCAN+U's least direct gap, at Γ, is forbidden or nearly so: its Kane energy 2|p|²/m is under 0.01 eV. The first transition at that point whose mean Kane energy is 1 eV or more lies 2.66 eV higher.", "Direct absorption that is under 1 per μm, but can still matter in a thick piece, begins at the least direct gap of 4.37 eV.", "Some polarisation reaches 1 per μm at 5.65 eV, but from 5.96 to 6.75 eV none does, and only at 6.87 eV do they all. The first polarisation lies along b and the last at 23° from a, 90° apart. In between, the strongest absorption falls back to 0.02 per μm, at 6.04 eV.", "Up to 11 eV, the mean ε₂, smoothed by 0.1 eV, has peaks of 2.3 at 8.3 eV and 1.9 at 9.9 eV.", "A weaker band lies below the main absorption, and the onset at 1 per μm may be either's.", "The remaining notes are on the crystal's structure and ground state.", "The magnetic order is undecided, since the lowest states are too close to rank with confidence."]}, "run_times": {"this_property": ["HSE06 single point with band energies (62 atoms, 6 k-points, bands at 6 k-points, spin-polarised): 82 s on 16 vCPUs (AMD EPYC).", "r²SCAN+U single point with independent-particle optics (62 atoms, 48 k-points, 349 bands, k·p interpolation between the k-points, spin-polarised): 2.4 min on 16 vCPUs (AMD EPYC).", "r²SCAN+U single point with independent-particle optics (62 atoms, 48 k-points, 1 k-point for the optics, 103 empty bands, spin-polarised): 1.7 min on 16 vCPUs (AMD EPYC).", "Together these used 87 vCPU-minutes."]}}